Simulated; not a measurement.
{"material": "amorphous Si₁O₀.₈N₀.₈ on In₂AsP", "family": "amorphous insulators on silicon, germanium and other cubic channels", "design": {"channel": "In2AsP", "host": "Si", "guest": null, "share": 0.2, "nitrogen": 0.5}, "what": "one periodic stack of amorphous Si₁O₀.₈N₀.₈ and In₂AsP(001), with two interfaces", "formula": "In48As20N60O60P20Si69", "method": "A stack is periodic, with two abrupt interfaces on In₂AsP(001), and has no native oxide, interlayer, hydrogen or fixed charge. Both of the channel's faces end in In. The insulator has just enough extra anions to take the electrons of the faces' cut bonds. The channel is an unstrained, ordered cell of eight atoms, and not a random alloy. The insulator was melted and quenched between the faces by the learned potential PET-MAD, with every mass set to 25 u, under restraints that keep the channel whole, its back bonds free of anions, the anions apart and the film unpolarised. Then r²SCAN relaxed it for up to about eight steps at one k-point, with the channel's inner planes held, and lined up the two sides by the potentials at their atoms. The insulator's edges are medians over 5 cells of the glass alone, which PET-MAD quenched and r²SCAN relaxed. They are from PBE0 with 1/ε∞ of exact exchange, in one snapshot of PET-MAD's zero-point and 300 K vibrations. The channel's edges are HSE06's at r²SCAN's lattice, with the valence edge raised as spin–orbit coupling raises r²SCAN's. The code is our DFT code, but for the channel's lattice and spin–orbit shift and the glass's ε∞, which are VASP's.", "check_against_measurements": {"summary": "This method failed its check, against internal photoemission from one group on 12 channels and photoemission from seven groups on silicon. Between channels, a change in the insulator's conduction edge over the channel's valence edge was 0.68 eV off (root mean square), where 0.5 was allowed and predicting no change gives 0.70. A change of insulator was 0.69 eV off for electrons, against 0.64, and 0.87 for holes, against 0.92. Without silica, both were about twice as far off as predicting no change. Against internal photoemission, the conduction edges of insulators other than silica lay 0.5 eV too low on silicon, on average, and 0.5 eV too high on germanium. Barriers for holes were 0.7 eV too high on average, and Al₂O₃'s and HfO₂'s on silicon 0.9 to 2.3 eV too high. Nine of the alloy channels weren't compared, SiGe among them. The channel's gap, which the barrier for electrons subtracts, is unchecked, as are the density, the permittivity and the bonds.", "properties": {}}, "caveats": ["The potential feels no long-range field, and it sets where the ions near the interface end up, and so the interface's dipole. Melting eight pairs again in r²SCAN moved their mean barriers by up to 0.7 eV, and the standard errors leave that out.", "A stack has a gap if r²SCAN gives it over 0.3 eV at its one k-point. The others are averaged in, and the mean is unsound if they are the majority.", "By our own rule, a cell is partly crystallised if its cations' strongest Bragg peak is over half a perfect crystal's. Glassy ones have 0.15 to 0.4 of it, and some lie between.", "The hybrid's gaps of these glasses can miss those of real films by about 2 eV either way. Silica's is 9.9 eV against a measured 8.9 (Afanas'ev and Stesmans, 2000)."], "this_stack": {"electron_barrier_ev": 3.415, "hole_barrier_ev": 2.269, "r2scan_gap_at_one_k_point_ev": 1.033}, "mean_of_all_stacks": {"electron_barrier_ev": 3.92, "hole_barrier_ev": 1.765, "percent_with_a_gap": 50.0}, "partly_crystallised": false, "strongest_bragg_peak_of_the_cations": 0.175, "mean_atom_of_the_channel_faces": {"bonds_to_insulator_anions": 2.125, "bonds_to_insulator_cations": 0.312, "bonds_along_the_face": 0.0, "share_with_under_four_bonds": 0.188}, "largest_force_left_ev_angstrom": 0.114, "quench_ps": 13.8, "structure_from_learned_potential": {"lattice_angstrom": [[12.012, 0.0, 0.0], [0.0, 12.012, 0.0], [0.0, 0.0, 33.856]], "sites_fractional": [["In", 0.0753, 0.0345, 0.45], ["In", 0.2918, 0.3318, 0.4517], ["In", 0.9918, 0.5232, 0.4286], ["In", 0.2449, 0.7519, 0.4143], ["In", 0.49, 0.0021, 0.4408], ["In", 0.7381, 0.259, 0.4418], ["In", 0.5448, 0.5308, 0.4691], ["In", 0.7059, 0.7201, 0.4455], ["P", 0.1339, 0.388, 0.401], ["As", 0.3672, 0.1488, 0.4032], ["P", 0.1282, 0.9053, 0.3882], ["As", 0.3964, 0.6129, 0.4005], ["P", 0.6087, 0.3834, 0.4023], ["As", 0.8951, 0.1298, 0.4072], ["P", 0.6149, 0.8709, 0.3991], ["As", 0.853, 0.6444, 0.3926], ["In", 0.0072, 0.2507, 0.357], ["In", 0.2644, 0.0219, 0.3515], ["In", 0.0053, 0.7593, 0.3533], ["In", 0.2545, 0.5067, 0.3542], ["In", 0.5064, 0.2517, 0.3559], ["In", 0.7534, 0.0008, 0.3603], ["In", 0.5043, 0.7486, 0.3535], ["In", 0.7361, 0.4929, 0.3556], ["P", 0.125, 0.125, 0.3104], ["As", 0.375, 0.375, 0.3104], ["P", 0.125, 0.625, 0.3104], ["As", 0.375, 0.875, 0.3104], ["P", 0.625, 0.125, 0.3104], ["As", 0.875, 0.375, 0.3104], ["P", 0.625, 0.625, 0.3104], ["As", 0.875, 0.875, 0.3104], ["In", 0.004, 0.0, 0.2661], ["In", 0.246, 0.25, 0.2661], ["In", 0.004, 0.5, 0.2661], ["In", 0.246, 0.75, 0.2661], ["In", 0.504, 0.0, 0.2661], ["In", 0.746, 0.25, 0.2661], ["In", 0.504, 0.5, 0.2661], ["In", 0.746, 0.75, 0.2661], ["P", 0.125, 0.375, 0.2217], ["As", 0.375, 0.125, 0.2217], ["P", 0.125, 0.875, 0.2217], ["As", 0.375, 0.625, 0.2217], ["P", 0.625, 0.375, 0.2217], ["As", 0.875, 0.125, 0.2217], ["P", 0.625, 0.875, 0.2217], ["As", 0.875, 0.625, 0.2217], ["In", 0.004, 0.25, 0.1774], ["In", 0.246, 0.0, 0.1774], ["In", 0.004, 0.75, 0.1774], ["In", 0.246, 0.5, 0.1774], ["In", 0.504, 0.25, 0.1774], ["In", 0.746, 0.0, 0.1774], ["In", 0.504, 0.75, 0.1774], ["In", 0.746, 0.5, 0.1774], ["P", 0.125, 0.125, 0.133], ["As", 0.375, 0.375, 0.133], ["P", 0.125, 0.625, 0.133], ["As", 0.375, 0.875, 0.133], ["P", 0.625, 0.125, 0.133], ["As", 0.875, 0.375, 0.133], ["P", 0.625, 0.625, 0.133], ["As", 0.875, 0.875, 0.133], ["In", 0.0148, 0.9924, 0.0882], ["In", 0.2501, 0.2449, 0.0881], ["In", 0.0167, 0.4921, 0.0894], ["In", 0.2476, 0.7499, 0.0851], ["In", 0.5135, 0.9916, 0.0886], ["In", 0.7457, 0.248, 0.0877], ["In", 0.5173, 0.4843, 0.086], ["In", 0.7499, 0.7485, 0.0911], ["P", 0.1442, 0.3793, 0.0459], ["As", 0.3769, 0.1067, 0.0451], ["P", 0.126, 0.8725, 0.0371], ["As", 0.3868, 0.6174, 0.042], ["P", 0.634, 0.3607, 0.0382], ["As", 0.882, 0.1169, 0.0479], ["P", 0.6489, 0.8833, 0.0448], ["As", 0.884, 0.6264, 0.0512], ["In", 0.9741, 0.2858, 0.0095], ["In", 0.225, 0.0259, 0.9914], ["In", 0.9626, 0.7634, 0.9975], ["In", 0.2918, 0.4934, 0.9857], ["In", 0.4582, 0.227, 0.9879], ["In", 0.8061, 0.9729, 0.9896], ["In", 0.5653, 0.7157, 0.013], ["In", 0.7764, 0.498, 0.0024], ["Si", 0.9575, 0.2305, 0.8534], ["O", 0.2652, 0.2114, 0.9801], ["N", 0.6659, 0.9462, 0.945], ["O", 0.537, 0.3241, 0.6442], ["O", 0.7796, 0.956, 0.6211], ["Si", 0.0859, 0.9544, 0.6563], ["Si", 0.8958, 0.045, 0.7037], ["N", 0.8978, 0.7859, 0.6228], ["N", 0.5592, 0.7389, 0.7986], ["N", 0.2927, 0.1136, 0.5657], ["Si", 0.4937, 0.4453, 0.9267], ["O", 0.4111, 0.329, 0.7056], ["O", 0.5056, 0.5221, 0.719], ["N", 0.2824, 0.6412, 0.9402], ["N", 0.0776, 0.7145, 0.5204], ["Si", 0.0557, 0.8042, 0.8707], ["O", 0.8285, 0.0425, 0.4919], ["N", 0.044, 0.0083, 0.9464], ["Si", 0.8259, 0.5052, 0.5741], ["N", 0.9724, 0.3214, 0.5126], ["O", 0.7624, 0.9944, 0.8116], ["Si", 0.3502, 0.1026, 0.9112], ["O", 0.3884, 0.0853, 0.642], ["Si", 0.4613, 0.0733, 0.7626], ["Si", 0.8083, 0.8542, 0.6546], ["N", 0.265, 0.0007, 0.9281], ["O", 0.065, 0.2263, 0.9509], ["O", 0.9908, 0.9889, 0.6239], ["Si", 0.5929, 0.2489, 0.6098], ["O", 0.118, 0.0229, 0.7819], ["O", 0.4608, 0.0553, 0.7149], ["O", 0.8826, 0.4458, 0.6149], ["O", 0.8681, 0.1283, 0.5874], ["Si", 0.4273, 0.99, 0.6728], ["Si", 0.6317, 0.6323, 0.9304], ["O", 0.4693, 0.1912, 0.783], ["O", 0.4643, 0.3059, 0.8481], ["O", 0.8636, 0.091, 0.7483], ["N", 0.8115, 0.5416, 0.8704], ["O", 0.6327, 0.1612, 0.8277], ["Si", 0.2814, 0.9262, 0.5], ["O", 0.7867, 0.7333, 0.8222], ["N", 0.134, 0.721, 0.8379], ["N", 0.4012, 0.8443, 0.7497], ["Si", 0.5973, 0.055, 0.9193], ["Si", 0.0336, 0.4828, 0.9517], ["O", 0.7181, 0.5883, 0.5825], ["Si", 0.6065, 0.4648, 0.8053], ["O", 0.9739, 0.6866, 0.7808], ["Si", 0.6979, 0.086, 0.4978], ["N", 0.1392, 0.4857, 0.5206], ["Si", 0.0722, 0.934, 0.7482], ["N", 0.9297, 0.7574, 0.8754], ["Si", 0.3135, 0.0271, 0.8292], ["Si", 0.3564, 0.7817, 0.7064], ["O", 0.6384, 0.0836, 0.4542], ["O", 0.1459, 0.2993, 0.5693], ["Si", 0.4186, 0.3756, 0.5219], ["O", 0.5835, 0.7343, 0.5305], ["Si", 0.5276, 0.8554, 0.7703], ["Si", 0.7153, 0.4317, 0.8806], ["Si", 0.0309, 0.7359, 0.6312], ["O", 0.0138, 0.527, 0.8296], ["N", 0.3159, 0.2953, 0.6262], ["Si", 0.5572, 0.2689, 0.8135], ["N", 0.4747, 0.1109, 0.935], ["O", 0.1773, 0.2584, 0.4984], ["N", 0.9617, 0.1208, 0.82], ["Si", 0.2011, 0.0072, 0.5772], ["N", 0.6968, 0.7758, 0.6693], ["Si", 0.9657, 0.0383, 0.5793], ["Si", 0.4001, 0.4254, 0.8499], ["N", 0.4447, 0.3912, 0.9667], ["N", 0.5551, 0.4103, 0.517], ["N", 0.7704, 0.748, 0.7535], ["O", 0.0167, 0.6083, 0.6452], ["N", 0.7825, 0.4378, 0.5319], ["Si", 0.3674, 0.1701, 0.6049], ["O", 0.4993, 0.6715, 0.9304], ["O", 0.7738, 0.3438, 0.9112], ["Si", 0.8768, 0.9164, 0.5002], ["O", 0.1494, 0.5724, 0.7722], ["Si", 0.6426, 0.698, 0.5745], ["Si", 0.2759, 0.5264, 0.5271], ["Si", 0.8815, 0.7803, 0.7837], ["N", 0.1805, 0.8475, 0.7442], ["O", 0.6707, 0.1486, 0.6245], ["N", 0.9929, 0.8905, 0.4737], ["O", 0.3302, 0.0391, 0.7784], ["O", 0.0863, 0.2741, 0.8575], ["O", 0.664, 0.3241, 0.5803], ["Si", 0.0326, 0.581, 0.5253], ["Si", 0.0714, 0.6263, 0.806], ["Si", 0.0793, 0.7806, 0.4764], ["N", 0.9119, 0.1708, 0.8949], ["N", 0.9261, 0.4285, 0.9784], ["N", 0.5561, 0.3681, 0.7734], ["Si", 0.2332, 0.376, 0.5946], ["O", 0.0862, 0.8196, 0.663], ["O", 0.3914, 0.4959, 0.6551], ["O", 0.6771, 0.1603, 0.9119], ["Si", 0.2779, 0.5878, 0.7594], ["N", 0.8517, 0.1527, 0.9638], ["N", 0.3293, 0.4314, 0.5608], ["Si", 0.2748, 0.1656, 0.5159], ["Si", 0.1568, 0.6927, 0.9397], ["N", 0.4839, 0.5239, 0.8236], ["N", 0.9591, 0.5652, 0.5672], ["N", 0.3826, 0.7117, 0.864], ["O", 0.5542, 0.7193, 0.6096], ["N", 0.7031, 0.2255, 0.5058], ["Si", 0.193, 0.2772, 0.947], ["N", 0.912, 0.9284, 0.5516], ["O", 0.9438, 0.5465, 0.49], ["N", 0.3609, 0.4784, 0.4878], ["Si", 0.6704, 0.8701, 0.9041], ["Si", 0.2843, 0.8947, 0.771], ["Si", 0.8784, 0.0338, 0.7909], ["Si", 0.3838, 0.6361, 0.9066], ["Si", 0.7976, 0.1057, 0.6291], ["N", 0.465, 0.7197, 0.6795], ["N", 0.289, 0.8902, 0.8223], ["Si", 0.7245, 0.8282, 0.7162], ["O", 0.6073, 0.8722, 0.7322], ["N", 0.2341, 0.8884, 0.5483], ["O", 0.2124, 0.8298, 0.4735], ["N", 0.6973, 0.7321, 0.8973], ["Si", 0.8838, 0.4141, 0.4976], ["O", 0.9003, 0.3502, 0.8446], ["N", 0.6193, 0.4973, 0.9113], ["N", 0.7694, 0.8247, 0.4912], ["N", 0.0393, 0.0004, 0.7032], ["Si", 0.9379, 0.4721, 0.8633], ["Si", 0.2177, 0.2623, 0.8599], ["N", 0.9451, 0.9063, 0.7787], ["N", 0.6162, 0.9683, 0.8733], ["Si", 0.6897, 0.6895, 0.7893], ["N", 0.6803, 0.633, 0.9762], ["N", 0.3049, 0.6453, 0.7138], ["Si", 0.6367, 0.0269, 0.8269], ["N", 0.2681, 0.2276, 0.9046], ["N", 0.3848, 0.2472, 0.5024], ["O", 0.4093, 0.9171, 0.4867], ["Si", 0.4123, 0.3601, 0.6581], ["Si", 0.5619, 0.7845, 0.652], ["Si", 0.1827, 0.753, 0.553], ["N", 0.8589, 0.133, 0.6699], ["N", 0.7231, 0.8112, 0.57], ["O", 0.2783, 0.6574, 0.5426], ["N", 0.2276, 0.0537, 0.488], ["O", 0.1911, 0.985, 0.6253], ["Si", 0.9751, 0.1264, 0.9387], ["O", 0.3378, 0.4641, 0.7604], ["O", 0.2082, 0.1236, 0.8353], ["O", 0.0849, 0.0657, 0.561], ["Si", 0.0992, 0.3419, 0.5261], ["N", 0.1649, 0.4146, 0.9526], ["O", 0.1217, 0.7401, 0.5953], ["O", 0.2734, 0.3727, 0.8396], ["Si", 0.0824, 0.0468, 0.8274], ["O", 0.3291, 0.8971, 0.6806], ["O", 0.1359, 0.4604, 0.6134], ["N", 0.1338, 0.8089, 0.9141], ["O", 0.6892, 0.5578, 0.7872], ["N", 0.5398, 0.9833, 0.7919], ["Si", 0.8398, 0.8621, 0.586], ["N", 0.6622, 0.3782, 0.8383], ["O", 0.8436, 0.403, 0.4519], ["O", 0.3907, 0.0688, 0.8642], ["Si", 0.4203, 0.5887, 0.6894], ["Si", 0.6728, 0.3422, 0.5325], ["O", 0.4882, 0.1968, 0.5854], ["N", 0.0866, 0.9506, 0.8642], ["Si", 0.2714, 0.751, 0.8341], ["Si", 0.8164, 0.6863, 0.8708], ["N", 0.053, 0.6272, 0.9613], ["O", 0.6368, 0.9829, 0.524], ["N", 0.8296, 0.9123, 0.6994], ["Si", 0.7974, 0.2133, 0.9217], ["N", 0.3274, 0.674, 0.7958], ["N", 0.396, 0.4925, 0.8946], ["Si", 0.4539, 0.4113, 0.7415], ["Si", 0.1364, 0.9536, 0.9148], ["O", 0.0058, 0.4699, 0.9037], ["Si", 0.0069, 0.51, 0.6119], ["Si", 0.4499, 0.6597, 0.8208], ["O", 0.0882, 0.6874, 0.441], ["Si", 0.6684, 0.848, 0.5254], ["O", 0.5279, 0.9183, 0.6524]]}, "structure_after_r2scan": {"lattice_angstrom": [[12.012, 0.0, 0.0], [0.0, 12.012, 0.0], [0.0, 0.0, 33.856]], "sites_fractional": [["In", 0.0646, 0.0204, 0.4497], ["In", 0.2661, 0.3065, 0.4531], ["In", 0.9833, 0.5129, 0.432], ["In", 0.2394, 0.7416, 0.4184], ["In", 0.4748, 0.0006, 0.4459], ["In", 0.7331, 0.2443, 0.4444], ["In", 0.4987, 0.4749, 0.4615], ["In", 0.7445, 0.7708, 0.4324], ["P", 0.1241, 0.3816, 0.4016], ["As", 0.3584, 0.1421, 0.4039], ["P", 0.1282, 0.8948, 0.3892], ["As", 0.3975, 0.6098, 0.4028], ["P", 0.606, 0.3709, 0.4026], ["As", 0.8911, 0.1234, 0.4076], ["P", 0.6019, 0.8822, 0.3965], ["As", 0.8557, 0.6339, 0.3901], ["In", 0.0023, 0.2464, 0.3569], ["In", 0.2589, 0.0155, 0.3516], ["In", 0.0053, 0.7555, 0.3522], ["In", 0.2492, 0.4994, 0.3555], ["In", 0.4967, 0.2436, 0.3556], ["In", 0.7522, 0.0047, 0.3584], ["In", 0.5022, 0.7448, 0.353], ["In", 0.7288, 0.487, 0.3547], ["P", 0.125, 0.125, 0.3104], ["As", 0.375, 0.375, 0.3104], ["P", 0.125, 0.625, 0.3104], ["As", 0.375, 0.875, 0.3104], ["P", 0.625, 0.125, 0.3104], ["As", 0.875, 0.375, 0.3104], ["P", 0.625, 0.625, 0.3104], ["As", 0.875, 0.875, 0.3104], ["In", 0.004, 0.0, 0.2661], ["In", 0.246, 0.25, 0.2661], ["In", 0.004, 0.5, 0.2661], ["In", 0.246, 0.75, 0.2661], ["In", 0.504, 0.0, 0.2661], ["In", 0.746, 0.25, 0.2661], ["In", 0.504, 0.5, 0.2661], ["In", 0.746, 0.75, 0.2661], ["P", 0.125, 0.375, 0.2217], ["As", 0.375, 0.125, 0.2217], ["P", 0.125, 0.875, 0.2217], ["As", 0.375, 0.625, 0.2217], ["P", 0.625, 0.375, 0.2217], ["As", 0.875, 0.125, 0.2217], ["P", 0.625, 0.875, 0.2217], ["As", 0.875, 0.625, 0.2217], ["In", 0.004, 0.25, 0.1774], ["In", 0.246, 0.0, 0.1774], ["In", 0.004, 0.75, 0.1774], ["In", 0.246, 0.5, 0.1774], ["In", 0.504, 0.25, 0.1774], ["In", 0.746, 0.0, 0.1774], ["In", 0.504, 0.75, 0.1774], ["In", 0.746, 0.5, 0.1774], ["P", 0.125, 0.125, 0.133], ["As", 0.375, 0.375, 0.133], ["P", 0.125, 0.625, 0.133], ["As", 0.375, 0.875, 0.133], ["P", 0.625, 0.125, 0.133], ["As", 0.875, 0.375, 0.133], ["P", 0.625, 0.625, 0.133], ["As", 0.875, 0.875, 0.133], ["In", 0.0104, 0.994, 0.089], ["In", 0.2495, 0.2454, 0.0879], ["In", 0.0151, 0.4921, 0.0906], ["In", 0.2525, 0.7439, 0.0859], ["In", 0.5108, 0.9949, 0.089], ["In", 0.7435, 0.2502, 0.0874], ["In", 0.513, 0.486, 0.0851], ["In", 0.7475, 0.7516, 0.0916], ["P", 0.1393, 0.3791, 0.0453], ["As", 0.3668, 0.0989, 0.0444], ["P", 0.1208, 0.8642, 0.0385], ["As", 0.3741, 0.6091, 0.0394], ["P", 0.6201, 0.3526, 0.0384], ["As", 0.8766, 0.1143, 0.0475], ["P", 0.6387, 0.8777, 0.0436], ["As", 0.858, 0.6039, 0.0528], ["In", 0.9708, 0.2823, 0.0112], ["In", 0.2174, 0.0125, 0.992], ["In", 0.9925, 0.7101, 0.0102], ["In", 0.2661, 0.4771, 0.9834], ["In", 0.4262, 0.2149, 0.9836], ["In", 0.7473, 0.0029, 0.9924], ["In", 0.5494, 0.7092, 0.0112], ["In", 0.7527, 0.4814, 0.9981], ["Si", 0.9259, 0.2169, 0.8526], ["O", 0.2371, 0.1975, 0.9796], ["N", 0.6327, 0.9364, 0.9437], ["O", 0.512, 0.3041, 0.6451], ["O", 0.756, 0.9383, 0.6198], ["Si", 0.06, 0.941, 0.657], ["Si", 0.8656, 0.0313, 0.7029], ["N", 0.8769, 0.7704, 0.6231], ["N", 0.5293, 0.724, 0.7974], ["N", 0.2693, 0.0977, 0.5667], ["Si", 0.4678, 0.4341, 0.9254], ["O", 0.3822, 0.312, 0.7053], ["O", 0.4779, 0.5062, 0.7184], ["N", 0.2591, 0.6283, 0.9397], ["N", 0.0595, 0.7009, 0.5223], ["Si", 0.0265, 0.7906, 0.8687], ["O", 0.8181, 0.0311, 0.4932], ["N", 0.9936, 0.985, 0.9449], ["Si", 0.8047, 0.491, 0.5754], ["N", 0.9513, 0.3091, 0.5103], ["O", 0.7301, 0.9797, 0.8103], ["Si", 0.315, 0.0838, 0.9091], ["O", 0.3679, 0.0699, 0.6411], ["Si", 0.4297, 0.0583, 0.7612], ["Si", 0.7841, 0.8377, 0.6539], ["N", 0.2257, 0.9887, 0.9291], ["O", 0.0352, 0.2029, 0.9521], ["O", 0.9655, 0.9762, 0.6246], ["Si", 0.5674, 0.2343, 0.6091], ["O", 0.0854, 0.0112, 0.7809], ["O", 0.4328, 0.0389, 0.7138], ["O", 0.8602, 0.4316, 0.6165], ["O", 0.8443, 0.1135, 0.5872], ["Si", 0.4034, 0.9731, 0.6713], ["Si", 0.6069, 0.6202, 0.9293], ["O", 0.436, 0.1749, 0.7827], ["O", 0.4333, 0.2903, 0.848], ["O", 0.8333, 0.0769, 0.7475], ["N", 0.7832, 0.5293, 0.869], ["O", 0.6002, 0.1463, 0.8268], ["Si", 0.2662, 0.9113, 0.5024], ["O", 0.7556, 0.7198, 0.8211], ["N", 0.1048, 0.7046, 0.837], ["N", 0.3716, 0.8268, 0.7479], ["Si", 0.5631, 0.0424, 0.9161], ["Si", 0.0098, 0.4653, 0.9496], ["O", 0.696, 0.5727, 0.5837], ["Si", 0.5761, 0.4495, 0.8044], ["O", 0.9424, 0.6711, 0.7807], ["Si", 0.6868, 0.0722, 0.4985], ["N", 0.1167, 0.4706, 0.5222], ["Si", 0.041, 0.9204, 0.7476], ["N", 0.9, 0.7453, 0.8741], ["Si", 0.2797, 0.0104, 0.8267], ["Si", 0.3341, 0.7642, 0.7038], ["O", 0.6315, 0.0715, 0.4541], ["O", 0.1186, 0.284, 0.5701], ["Si", 0.3956, 0.3546, 0.5238], ["O", 0.5708, 0.7157, 0.5265], ["Si", 0.4977, 0.8396, 0.7684], ["Si", 0.6864, 0.42, 0.879], ["Si", 0.0099, 0.7204, 0.6321], ["O", 0.9881, 0.5104, 0.8282], ["N", 0.2893, 0.2773, 0.6269], ["Si", 0.5246, 0.2533, 0.8126], ["N", 0.4393, 0.0929, 0.9332], ["O", 0.1564, 0.2407, 0.5001], ["N", 0.9286, 0.1061, 0.8199], ["Si", 0.1786, 0.9918, 0.5786], ["N", 0.6716, 0.7594, 0.6678], ["Si", 0.9442, 0.0254, 0.5801], ["Si", 0.3699, 0.4104, 0.8492], ["N", 0.4228, 0.3821, 0.9667], ["N", 0.5329, 0.3928, 0.5165], ["N", 0.7412, 0.7329, 0.7524], ["O", 0.9955, 0.5935, 0.647], ["N", 0.7625, 0.4241, 0.5331], ["Si", 0.3436, 0.1555, 0.6049], ["O", 0.4731, 0.6558, 0.9304], ["O", 0.7422, 0.3339, 0.9111], ["Si", 0.8681, 0.9061, 0.5018], ["O", 0.1201, 0.5593, 0.7701], ["Si", 0.6234, 0.6819, 0.572], ["Si", 0.2533, 0.5082, 0.5285], ["Si", 0.8513, 0.7658, 0.7826], ["N", 0.1462, 0.8315, 0.7442], ["O", 0.6428, 0.1297, 0.6213], ["N", 0.9817, 0.8774, 0.4742], ["O", 0.2987, 0.0225, 0.7763], ["O", 0.0551, 0.2579, 0.8578], ["O", 0.6386, 0.3138, 0.581], ["Si", 0.0124, 0.5678, 0.5274], ["Si", 0.0427, 0.6113, 0.8042], ["Si", 0.0668, 0.7657, 0.4782], ["N", 0.8792, 0.1614, 0.8948], ["N", 0.9069, 0.4155, 0.979], ["N", 0.5239, 0.3525, 0.7732], ["Si", 0.2076, 0.3586, 0.5953], ["O", 0.0619, 0.8064, 0.6637], ["O", 0.368, 0.4773, 0.6539], ["O", 0.6402, 0.1511, 0.9106], ["Si", 0.249, 0.5738, 0.7574], ["N", 0.8117, 0.1437, 0.9625], ["N", 0.3063, 0.4122, 0.5618], ["Si", 0.2544, 0.1478, 0.5174], ["Si", 0.1335, 0.6781, 0.9367], ["N", 0.4541, 0.5088, 0.8234], ["N", 0.9377, 0.5516, 0.5691], ["N", 0.3541, 0.6974, 0.8626], ["O", 0.5324, 0.7086, 0.6059], ["N", 0.6875, 0.2108, 0.508], ["Si", 0.162, 0.2568, 0.9452], ["N", 0.8957, 0.9139, 0.5526], ["O", 0.9233, 0.5372, 0.4918], ["N", 0.3333, 0.4536, 0.4889], ["Si", 0.6405, 0.8583, 0.9028], ["Si", 0.2538, 0.8761, 0.7687], ["Si", 0.8465, 0.0191, 0.7899], ["Si", 0.3589, 0.6231, 0.9051], ["Si", 0.7696, 0.0885, 0.6276], ["N", 0.4418, 0.7017, 0.6769], ["N", 0.2583, 0.8738, 0.8202], ["Si", 0.6963, 0.8124, 0.7147], ["O", 0.5789, 0.8555, 0.7308], ["N", 0.216, 0.8728, 0.5504], ["O", 0.2004, 0.8126, 0.4763], ["N", 0.6688, 0.7203, 0.8962], ["Si", 0.8627, 0.4051, 0.498], ["O", 0.8697, 0.3373, 0.8443], ["N", 0.5926, 0.4863, 0.9103], ["N", 0.7637, 0.8123, 0.4907], ["N", 0.0094, 0.9879, 0.703], ["Si", 0.9088, 0.4599, 0.8616], ["Si", 0.1865, 0.2461, 0.8584], ["N", 0.9143, 0.8921, 0.7787], ["N", 0.5849, 0.9555, 0.8718], ["Si", 0.6596, 0.6745, 0.7877], ["N", 0.6605, 0.6226, 0.9747], ["N", 0.2805, 0.63, 0.712], ["Si", 0.6041, 0.0123, 0.8249], ["N", 0.2354, 0.2086, 0.9032], ["N", 0.3657, 0.2265, 0.5039], ["O", 0.3948, 0.9038, 0.4889], ["Si", 0.3865, 0.3417, 0.658], ["Si", 0.5383, 0.7679, 0.6494], ["Si", 0.1653, 0.7368, 0.5549], ["N", 0.8237, 0.1182, 0.6696], ["N", 0.7083, 0.7917, 0.5672], ["O", 0.2589, 0.6389, 0.5445], ["N", 0.2106, 0.0367, 0.4893], ["O", 0.1664, 0.9725, 0.6267], ["Si", 0.9373, 0.1096, 0.9386], ["O", 0.3083, 0.45, 0.7591], ["O", 0.1769, 0.1104, 0.8335], ["O", 0.0636, 0.0518, 0.562], ["Si", 0.0759, 0.3263, 0.5264], ["N", 0.1369, 0.3944, 0.9507], ["O", 0.104, 0.722, 0.5972], ["O", 0.2424, 0.3582, 0.8395], ["Si", 0.0499, 0.0329, 0.8262], ["O", 0.3054, 0.8797, 0.6788], ["O", 0.1128, 0.4441, 0.615], ["N", 0.1035, 0.794, 0.9128], ["O", 0.6591, 0.5428, 0.7869], ["N", 0.5075, 0.9675, 0.7905], ["Si", 0.8212, 0.8444, 0.5854], ["N", 0.6316, 0.3634, 0.8376], ["O", 0.8211, 0.3983, 0.4524], ["O", 0.3552, 0.0483, 0.8629], ["Si", 0.3952, 0.5716, 0.6875], ["Si", 0.6533, 0.3288, 0.5332], ["O", 0.4616, 0.1877, 0.5841], ["N", 0.0572, 0.9373, 0.8633], ["Si", 0.2422, 0.7355, 0.8325], ["Si", 0.7871, 0.6741, 0.8691], ["N", 0.0372, 0.6076, 0.9612], ["O", 0.6229, 0.964, 0.5215], ["N", 0.8016, 0.8973, 0.6987], ["Si", 0.7621, 0.2025, 0.9197], ["N", 0.2978, 0.6578, 0.7945], ["N", 0.3677, 0.4785, 0.8941], ["Si", 0.424, 0.3961, 0.7405], ["Si", 0.0963, 0.9395, 0.9154], ["O", 0.976, 0.4607, 0.9025], ["Si", 0.9846, 0.4952, 0.6138], ["Si", 0.4204, 0.6442, 0.8193], ["O", 0.0797, 0.6732, 0.4428], ["Si", 0.6553, 0.829, 0.5226], ["O", 0.504, 0.9014, 0.6512]]}, "definitions": "The barrier for holes is the channel's valence edge less the insulator's, and that for electrons is the insulator's conduction edge less the channel's. By our own rule, the glass's valence edge passes over one filled level for every 20 anions, which in oxides usually puts it 0.2 to 0.7 eV under the highest, and with nitrogen can put it further. Its conduction edge passes over up to as many empty levels that are spread over fewer than ten atoms.", "run_times": ["r²SCAN and HSE06 on the channel's crystal in our DFT code (8 atoms): 118 s on 16 vCPUs (AMD EPYC).", "melt, quench and vibrations of the glass with PET-MAD, 6 runs (125 atoms): 1,807 to 3,124 s each on 4 vCPUs (AMD EPYC).", "r²SCAN relaxation of the glass in our DFT code, 5 runs (125 atoms): 89 to 434 s each on 16 vCPUs (AMD EPYC).", "levels of the glass in our DFT code, once with HSE06 and twice with dielectric-dependent PBE0, 5 runs (125 atoms): 281 to 481 s each on 16 vCPUs (AMD EPYC, Intel Xeon).", "r²SCAN relaxation of the glass in our DFT code, with no result: 279 s on 16 vCPUs (AMD EPYC).", "melt and quench of the insulator on the channel with PET-MAD, 10 runs (277 atoms): 566 to 2,884 s each on 16 vCPUs (AMD EPYC, Intel Xeon).", "r²SCAN relaxation of the stack in our DFT code, 10 runs (277 atoms): 284 to 769 s each on 16 vCPUs (AMD EPYC, Intel Xeon)."]}